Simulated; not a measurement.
{"material": "amorphous SiO₂/largely crystalline HfO₂ with an oxide layer of Dy, at 3.6×10¹⁴ cations/cm²", "family": "thinner and thicker dipole layers between amorphous silica and largely crystalline hafnia", "design": {"dopant": "Dy", "codopant": null, "share": 50, "cations": 4}, "added_cations_1e14_per_cm2": {"Dy": 3.63}, "method": "Learned potentials made this structure. NEP89 quenched the two films, and PET-MAD relaxed them, and then, with every mass set to 25 u, melted the middle of the stack at 5000 K, held it at 3200 K for 4.5 ps, cooled it to 1400 K in 9 ps and then to 100 K, and relaxed it. r²SCAN in our DFT code at 500 eV (PAW, Γ point, dipole correction) then relaxed it for up to 12 steps, towards 0.12 eV/Å. Atoms tagged 0 stayed where the potentials put them, and those tagged 2 moved as one body. The undoped stacks' and crystalline oxides' values were calculated beforehand in our DFT code, with the same PAW files. A threshold shift is the vacuum step of a blank, which is the same stack with a layer of HfO₂, less this stack's. The learned potential is poor for open 4f shells, so it melted Y in place of Dy, and only the DFT relaxation tells the two apart. There Dy is trivalent, with its 4f electrons held in the core, so their levels are left out of the gap. The blank's layer has as many cations as this one. What HSE06 adds to the blank is taken from a blank with eight. No cell was tested for whether bonds still join the silica to the hafnia.", "check_against_measurements": "At this dose the method failed its check. With La, Al and Y, mean shifts from the blank were 0.165 V off, where predicting no shift gives 0.166, though the three came out in the measured order. From the stack with no layer, which wasn't the check's zero, they were 0.05 V off. The measured values were interpolated or scaled from other doses, and the other elements and quantities are unchecked at this one. Measured with Dy alone, in other stacks: about −0.25 V from a 1 nm cap, of which an unknown share reached the interface (Van Elshocht et al., Journal of Vacuum Science and Technology B 27, 209, 2009).", "limits": "There is no silicon channel, gate metal or fixed charge, and the layer was put at the interface by hand. The potentials have no explicit long-range electrostatics. PET-MAD's energies favour large dipoles more than r²SCAN's do, so it probably exaggerates differences between layers. The slab's free faces can set its gap. The melt's height is fixed by an assumed volume for each oxide, which the added thickness mostly repeats.", "note": "This is one small glass. Its step scatters from glass to glass by 0.6 to 1.2 V, depending on the layer, so only the mean of many is a prediction. A state's shares are as our DFT code divides it among the atoms, and another division would give other shares.", "caution": "Some of these results are doubtful; see the notes after them.", "zero_of_the_shifts": "The blank only adds HfO₂ to HfO₂, which should shift nothing, yet its vacuum step lies 0.21 ± 0.05 V from that of the stack with no layer, for an unknown cause. So the zero of these shifts is unsure by about that much, and those from the blank were mostly more negative than the measured ones. This layer's mean shift is negative from the blank and positive from the stack with no layer, so the calculation doesn't show which way it moves a threshold.", "threshold_shift_of_all_cells_V": {"mean": -0.096, "standard_error": 0.072, "cells": 127, "mean_from_the_stack_with_no_layer": 0.116}, "r2SCAN": {"vacuum_step_hafnia_less_silica_eV": -1.246, "slab_gap_eV": 4.525, "highest_filled_state_shares": {"O": 0.95, "Si": 0.0, "Hf": 0.05, "Dy": 0.0}, "lowest_empty_state_shares": {"O": 0.4, "Si": 0.0, "Hf": 0.59, "Dy": 0.0}, "threshold_shift_V": -0.151, "largest_force_left_eV_per_angstrom": 0.09, "dopants": {"Dy": {"effective_coordination_number": 5.29, "oxygen_bond_angstrom": 2.263, "share_of_its_oxygens_on_Si": 0.41, "share_of_its_oxygens_on_Hf": 0.77}}, "Si_O_Si_bridges": 42, "oxygens_on_one_Si": 12, "O_O_bonds": 0}, "structure_from_the_learned_potentials": {"cell_angstrom": [10.5, 10.5, 28.0], "elements": "O Si Si Si O O O Si O O O Si Si O Si O Si Si Si O Si O O Si O O O Si Si O O O O O Si O O Si O O Si O O O O Si O O Si O O O O Si O Si O O O Si Si O O Si O O O O O O O O O O O O O O O Hf O O O Hf O O O Hf O O Hf O Hf O O O O Hf O O O Hf O O Hf O O Hf Hf Hf O O O Hf O Hf O O O O O Hf Hf Hf Hf O O O Hf Hf O O Hf O O O Hf Hf Hf O Hf O O O Dy Dy O O O O Dy O Dy O", "tags": "0011110000011011100100011010011000111010011111001101010011111000110111101221211111121212122121112112222112212112212122121212211112221222112122211111111111", "positions_angstrom": [[3.377, 3.662, 6.043], [4.443, 4.417, 7.027], [7.254, 6.71, 9.116], [0.26, 7.878, 15.549], [8.17, 6.37, 12.788], [9.973, 7.576, 14.149], [4.053, 10.207, 8.492], [3.452, 9.07, 7.489], [10.32, 10.194, 5.857], [0.429, 7.787, 7.14], [9.6, 4.135, 7.355], [3.626, 8.158, 12.137], [4.177, 10.076, 10.104], [0.727, 4.237, 5.4], [5.788, 1.594, 11.544], [2.909, 0.304, 10.746], [8.711, 7.869, 13.139], [1.226, 7.245, 8.489], [0.24, 4.218, 8.473], [5.471, 2.895, 10.588], [5.361, 7.169, 6.972], [0.87, 9.965, 8.312], [9.397, 2.346, 5.366], [9.546, 8.583, 10.194], [0.677, 1.357, 10.199], [4.699, 8.564, 6.585], [9.57, 2.371, 12.527], [9.644, 3.925, 5.768], [10.428, 0.563, 8.987], [2.373, 7.191, 12.143], [9.319, 10.136, 9.724], [4.219, 6.012, 6.904], [7.773, 5.666, 7.999], [6.551, 6.678, 5.98], [2.027, 1.592, 11.097], [7.273, 1.299, 12.137], [10.2, 3.723, 9.914], [0.819, 9.331, 6.812], [7.313, 3.018, 14.064], [2.749, 7.837, 8.327], [1.814, 3.294, 6.246], [8.396, 7.772, 9.42], [1.888, 1.665, 12.716], [7.55, 8.679, 13.848], [6.004, 4.85, 12.619], [4.513, 5.548, 12.395], [6.019, 4.172, 6.635], [0.948, 5.666, 8.585], [8.189, 1.861, 13.364], [5.516, 0.301, 10.624], [9.992, 1.498, 7.734], [9.327, 8.523, 11.793], [1.41, 1.772, 5.836], [4.126, 3.72, 10.132], [2.364, 9.515, 6.361], [7.235, 5.285, 6.49], [4.816, 7.125, 12.787], [2.785, 2.923, 10.551], [0.466, 7.889, 9.804], [9.776, 3.696, 11.493], [7.348, 5.383, 11.848], [4.112, 3.984, 8.552], [5.928, 7.349, 8.5], [10.37, 1.303, 6.152], [6.793, 6.072, 10.516], [0.311, 4.521, 12.358], [1.483, 3.366, 7.844], [8.926, 1.046, 14.581], [4.165, 8.56, 10.655], [8.23, 4.143, 11.413], [4.088, 5.173, 10.883], [8.346, 4.826, 5.373], [1.923, 0.865, 15.187], [3.413, 5.329, 20.816], [10.411, 0.078, 20.813], [8.676, 1.345, 18.903], [6.911, 7.856, 20.626], [8.607, 6.894, 19.028], [3.458, 4.426, 16.871], [3.437, 8.082, 18.567], [5.086, 9.256, 18.29], [1.441, 1.434, 18.928], [5.174, 6.771, 19.033], [10.412, 3.855, 22.202], [10.351, 6.869, 16.804], [8.66, 2.561, 22.573], [6.587, 7.066, 16.852], [1.662, 1.192, 21.096], [3.563, 6.936, 16.961], [5.161, 7.814, 22.582], [3.413, 3.854, 22.199], [6.977, 9.615, 16.59], [5.164, 1.191, 21.096], [1.093, 4.391, 15.274], [1.656, 6.677, 18.91], [1.277, 4.053, 18.163], [3.41, 2.602, 20.613], [1.496, 0.316, 17.159], [5.346, 1.449, 18.906], [1.666, 5.001, 22.633], [3.412, 0.076, 20.81], [8.662, 6.447, 21.113], [1.661, 2.561, 22.567], [5.503, 4.027, 18.416], [1.79, 5.524, 16.859], [8.662, 10.258, 22.63], [10.413, 5.331, 20.82], [6.995, 8.185, 18.407], [10.411, 9.111, 22.209], [5.422, 3.51, 14.365], [4.606, 9.862, 15.385], [5.162, 2.56, 22.568], [10.404, 2.606, 20.615], [8.632, 0.337, 16.767], [5.162, 5.0, 22.632], [10.309, 7.894, 18.548], [10.403, 7.858, 20.627], [8.659, 7.815, 22.588], [10.362, 1.62, 16.805], [6.911, 2.604, 20.614], [4.815, 1.822, 12.845], [8.661, 1.194, 21.099], [7.061, 2.792, 18.556], [5.164, 6.443, 21.11], [6.913, 3.853, 22.201], [1.699, 7.203, 15.244], [1.675, 9.134, 18.248], [4.716, 1.98, 15.427], [3.61, 0.638, 14.122], [3.412, 9.109, 22.205], [6.914, 5.329, 20.818], [1.663, 10.256, 22.627], [10.28, 2.828, 18.536], [5.161, 10.256, 22.628], [1.659, 7.815, 22.58], [8.664, 5.002, 22.634], [5.128, 5.586, 17.252], [5.326, 0.448, 17.002], [6.912, 9.109, 22.208], [3.361, 0.866, 17.37], [1.662, 6.444, 21.11], [6.913, 0.076, 20.813], [3.41, 7.854, 20.625], [8.865, 9.307, 18.202], [1.537, 5.791, 13.514], [3.416, 2.834, 18.397], [0.043, 9.402, 16.11], [3.592, 9.465, 13.059], [3.664, 4.732, 13.501], [7.076, 1.653, 16.852], [5.92, 8.146, 15.04], [5.756, 5.088, 15.429], [0.523, 2.362, 14.419], [8.663, 3.927, 18.304]]}, "structure_after_r2SCAN": {"cell_angstrom": [10.5, 10.5, 28.0], "elements": "O Si Si Si O O O Si O O O Si Si O Si O Si Si Si O Si O O Si O O O Si Si O O O O O Si O O Si O O Si O O O O Si O O Si O O O O Si O Si O O O Si Si O O Si O O O O O O O O O O O O O O O Hf O O O Hf O O O Hf O O Hf O Hf O O O O Hf O O O Hf O O Hf O O Hf Hf Hf O O O Hf O Hf O O O O O Hf Hf Hf Hf O O O Hf Hf O O Hf O O O Hf Hf Hf O Hf O O O Dy Dy O O O O Dy O Dy O", "tags": "0011110000011011100100011010011000111010011111001101010011111000110111101221211111121212122121112112222112212112212122121212211112221222112122211111111111", "positions_angstrom": [[3.377, 3.662, 6.043], [4.443, 4.417, 7.027], [7.273, 6.736, 9.093], [0.297, 7.947, 15.431], [8.185, 6.341, 12.816], [9.991, 7.614, 14.057], [4.053, 10.207, 8.492], [3.452, 9.07, 7.489], [10.32, 10.194, 5.857], [0.429, 7.787, 7.14], [9.6, 4.135, 7.355], [3.608, 8.182, 12.11], [4.167, 10.093, 10.094], [0.727, 4.237, 5.4], [5.778, 1.617, 11.502], [2.894, 0.32, 10.72], [8.693, 7.866, 13.095], [1.226, 7.245, 8.489], [0.24, 4.218, 8.473], [5.5, 2.934, 10.564], [5.361, 7.169, 6.972], [0.87, 9.965, 8.312], [9.397, 2.346, 5.366], [9.539, 8.591, 10.149], [0.68, 1.387, 10.174], [4.699, 8.564, 6.585], [9.53, 2.3, 12.455], [9.644, 3.925, 5.768], [10.428, 0.563, 8.987], [2.418, 7.139, 12.063], [9.32, 10.155, 9.73], [4.219, 6.012, 6.904], [7.773, 5.666, 7.999], [6.551, 6.678, 5.98], [2.031, 1.62, 11.065], [7.243, 1.257, 12.097], [10.199, 3.737, 9.914], [0.819, 9.331, 6.812], [7.285, 3.024, 13.968], [2.749, 7.837, 8.327], [1.814, 3.294, 6.246], [8.421, 7.812, 9.303], [1.882, 1.7, 12.678], [7.538, 8.706, 13.771], [5.985, 4.896, 12.577], [4.498, 5.61, 12.358], [6.019, 4.172, 6.635], [0.948, 5.666, 8.585], [8.153, 1.841, 13.306], [5.501, 0.333, 10.58], [9.992, 1.498, 7.734], [9.279, 8.489, 11.73], [1.41, 1.772, 5.836], [4.143, 3.747, 10.128], [2.364, 9.515, 6.361], [7.235, 5.285, 6.49], [4.818, 7.182, 12.782], [2.808, 2.947, 10.546], [0.467, 7.894, 9.8], [9.75, 3.652, 11.478], [7.356, 5.395, 11.841], [4.112, 3.984, 8.552], [5.928, 7.349, 8.5], [10.37, 1.303, 6.152], [6.856, 6.139, 10.521], [0.29, 4.399, 12.415], [1.483, 3.366, 7.844], [8.872, 1.039, 14.532], [4.179, 8.585, 10.646], [8.221, 4.143, 11.404], [4.11, 5.214, 10.844], [8.346, 4.826, 5.373], [1.902, 0.98, 15.117], [3.418, 5.467, 20.668], [10.416, 0.216, 20.665], [8.68, 1.475, 18.762], [6.916, 7.995, 20.478], [8.617, 7.021, 18.88], [3.482, 4.544, 16.749], [3.461, 8.211, 18.428], [5.105, 9.366, 18.174], [1.434, 1.562, 18.791], [5.172, 6.886, 18.898], [10.418, 3.993, 22.054], [10.379, 6.947, 16.682], [8.666, 2.7, 22.425], [6.587, 7.181, 16.727], [1.667, 1.33, 20.948], [3.604, 7.071, 16.813], [5.166, 7.952, 22.434], [3.418, 3.992, 22.051], [6.975, 9.727, 16.491], [5.169, 1.329, 20.948], [1.108, 4.455, 15.217], [1.678, 6.783, 18.759], [1.312, 4.163, 18.069], [3.416, 2.741, 20.465], [1.483, 0.416, 17.061], [5.349, 1.571, 18.761], [1.671, 5.14, 22.485], [3.417, 0.214, 20.662], [8.667, 6.585, 20.965], [1.666, 2.699, 22.419], [5.502, 4.139, 18.301], [1.819, 5.637, 16.774], [8.667, 10.396, 22.482], [10.418, 5.469, 20.672], [7.024, 8.307, 18.267], [10.416, 9.249, 22.061], [5.406, 3.571, 14.31], [4.614, 9.963, 15.267], [5.167, 2.698, 22.42], [10.41, 2.745, 20.467], [8.611, 0.47, 16.65], [5.168, 5.139, 22.484], [10.328, 8.012, 18.403], [10.408, 7.996, 20.479], [8.664, 7.953, 22.44], [10.355, 1.752, 16.66], [6.916, 2.743, 20.466], [4.796, 1.852, 12.787], [8.666, 1.333, 20.951], [7.067, 2.921, 18.412], [5.169, 6.581, 20.962], [6.918, 3.992, 22.053], [1.73, 7.263, 15.115], [1.68, 9.238, 18.152], [4.649, 2.07, 15.369], [3.559, 0.705, 14.04], [3.417, 9.248, 22.057], [6.919, 5.468, 20.67], [1.668, 10.395, 22.479], [10.286, 2.965, 18.388], [5.166, 10.395, 22.48], [1.664, 7.953, 22.432], [8.669, 5.141, 22.486], [5.144, 5.697, 17.141], [5.327, 0.551, 16.89], [6.917, 9.247, 22.06], [3.353, 0.9, 17.288], [1.667, 6.582, 20.962], [6.918, 0.215, 20.665], [3.415, 7.993, 20.477], [8.896, 9.423, 18.056], [1.512, 5.792, 13.452], [3.422, 2.921, 18.246], [0.104, 9.465, 15.99], [3.479, 9.487, 13.021], [3.652, 4.783, 13.458], [7.063, 1.78, 16.711], [5.876, 8.226, 14.944], [5.822, 5.121, 15.36], [0.493, 2.47, 14.342], [8.664, 4.046, 18.143]]}, "notes_on_the_results": {"known_limit": "Where our DFT code holds a lanthanide's 4f shell in the core, it uses pslibrary's PAW files with an added f projector. That projector was set by agreement with VASP, so a repeat in VASP isn't wholly independent. "}, "run_times": ["melt and quench of 2 cells with the learned potential PET-MAD, 64 runs (154 atoms): 2,453 to 8,651 s each on 4 vCPUs (AMD EPYC, Intel Xeon).", "r²SCAN relaxation in our DFT code, 128 runs (154 atoms): 119 to 1,497 s each on 16 vCPUs (AMD EPYC, Intel Xeon).", "HSE06 single point in our DFT code, 4 runs (154 atoms): 420 to 805 s each on 16 vCPUs (AMD EPYC, Intel Xeon)."]}